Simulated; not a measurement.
{"formula": "Ce2Fe17N3", "space_group": "R-3m", "property": "plasma frequency and Fermi velocity", "method": {"name": "r²SCAN", "program": "The DFT code and BoltzTraP2 26.3.1", "known_error": "In our tests on 28 metals, its plasma frequencies missed the measured ones by 13% in the median and were mostly too high, most of all in the magnets Fe and FeSn, at 1.7 and 2.6 times the measured."}, "notes": ["BoltzTraP2 interpolated the bands from 266 irreducible k-points. The sums over the Fermi surface are at 300 K, without spin–orbit coupling. The plasma frequency is Drude's, unscreened. All electrons are taken to have one mean free path λ, which isn't calculated. Correlations that make electrons heavier are left out.", "These are the figures of the magnetic order that is given, and can change much with that order.", "Where Ce's 4f states lie at the Fermi level, their correlation can make the real velocity and plasma frequency far lower.", "The remaining notes are on the crystal's structure and ground state.", "r²SCAN leaves the 4f electron of trivalent Ce at the Fermi level, which can make an insulator a metal. A partly filled 4f shell has several states in r²SCAN, and a calculation can end in one that is up to 0.1 eV per atom above the lowest.", "r²SCAN can give a metal moments that are too large, or that the real one lacks, and can choose the wrong order.", "r²SCAN puts the magnetic metals Cr, Fe and Co too low in energy beside many of their compounds, so this crystal's energy above the hull may be too high."], "structure": {"cell": {"a": 8.753, "c": 12.635}, "sites": [["Ce", "6c", 0, 0, 0.3427], ["Fe", "6c", 0, 0, 0.0954], ["Fe", "9d", 0.5, 0, 0.5], ["Fe", "18f", 0.2814, 0, 0], ["Fe", "18h", 0.1619, 0.8381, 0.18], ["N", "9e", 0.5, 0, 0]], "relaxed_in": "r²SCAN", "starting_structure": "a calculated one from the Materials Project"}, "values": {"plasma_frequency_eV": 1.76, "rms_fermi_velocity_1e5_m_per_s": 1.81, "resistivity_times_mean_free_path_1e-16_ohm_m2": 34.3, "lowest_plasma_frequency_eV": 1.59, "highest_plasma_frequency_eV": 2.07, "resistivity_times_mean_free_path_along_best_axis_1e-16_ohm_m2": 29.2, "resistivity_times_mean_free_path_along_worst_axis_1e-16_ohm_m2": 37.6, "spin_polarisation_of_current_percent": 62}, "ground_state": {"method": "r²SCAN", "program": "dft", "energy_above_hull_meV_per_atom": 105, "magnetic_order": "ferrimagnetic"}, "notes_on_the_results": {"notes": ["The plasma frequency is 1.59 eV in the ab plane and 2.07 along c, with a root mean square of 1.76.", "The resistivity times λ is 37.6 × 10⁻¹⁶ Ω m² in the ab plane and 29.2 along c, with a harmonic mean of 34.3.", "The mean plasma frequency is 1.59 eV for the majority spin and 0.76 eV for the minority spin, which add in squares. In these sums the two spins have 0.20 and 0.26 states per eV and atom, with root-mean-square velocities of 2.51 and 1.04 × 10⁵ m/s. With one relaxation time, the current's spin polarisation is 62%, in favour of the majority spin."]}, "run_times": {"this_property": ["r²SCAN single point with band energies, 8 runs (22 atoms, 400 k-points, spin-polarised): from 61 s (bands at 44 k-points) to 2.0 min (bands at 160 k-points) on 16 vCPUs, summing to 13 min.", "BoltzTraP2, band interpolation and Boltzmann transport, 3 runs (22 atoms): from 7 s (20 bands, 44 irreducible k-points) to 9 s (22 bands, 266 irreducible k-points) on 4 vCPUs (Intel Xeon), summing to 24 s.", "Together these used 3.4 vCPU-hours."]}}